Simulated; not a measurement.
{"formula": "CsCrF4", "space_group": "P-62m", "property": "refractive index and optical absorption", "method": {"name": "r²SCAN+U by independent particles, moved to HSE06's gap, without excitons, local fields, phonons or spin–orbit coupling", "program": "dft", "known_error": "We have no test on magnets, and in our tests on 54 other crystals with direct gaps over 1.2 eV, it missed the refractive index measured below the gap by 3% on average."}, "notes": ["In a magnet one shift for all transitions is crude, and those within an ion's own shell, which colour many such crystals, are missing. Its magnetic order, with its orbitals, has less symmetry than the given structure, and so adds to any difference between polarisations. Domains, or warmth, would average that part out.", "The onsets share the error of HSE06's gap. In our tests on 44 magnetic insulators of 3d metals, HSE06 missed the measured gap, mostly an edge of absorption, by 0.7 eV on average, and was usually too wide.", "The remaining notes are on the crystal's structure and ground state.", "In our tests on five chlorides and bromides, the gap in r²SCAN with a U was up to 1.5 eV too narrow. We have tested no fluoride, whose gap may be several eV too narrow.", "r²SCAN+U can choose the wrong magnetic order, or give one to a crystal that really has none."], "caution": "Some of these results are doubtful; see the notes after them.", "values": {"refractive_index_at_long_wavelengths": 1.52, "electronic_permittivity": 2.3, "refractive_index_at_589_nm": 1.53, "refractive_index_at_589_nm_by_polarisation": {"across c": 1.53, "along c": 1.52}, "birefringence_at_long_wavelengths": 0.017, "birefringence_at_589_nm": 0.018, "abbe_number": 71, "onset_of_direct_absorption_at_1_per_μm_eV": 6.27, "onset_above_band_gap_eV": 1.19, "onset_of_direct_absorption_at_10_per_μm_eV": 6.89, "direct_absorption_at_589_nm_per_μm": 0, "efficiency_of_an_ideal_solar_cell_0.5_μm_thick_by_direct_absorption_percent": 0.0}, "structure": {"cell": {"a": 9.609, "c": 3.881}, "sites": [["Cs", "3f", 0.4272, 0, 0], ["Cr", "3g", 0.7746, 0, 0.5], ["F", "3f", 0.7785, 0, 0], ["F", "3g", 0.1676, 0, 0.5], ["F", "6k", 0.1613, 0.7219, 0.5]], "relaxed_in": "r²SCAN+U (U = 1 eV on Cr)", "starting_structure": "a measured one from the Crystallography Open Database"}, "ground_state": {"method": "r²SCAN+U", "program": "dft", "energy_above_hull_meV_per_atom": 0, "magnetic_order": "antiferromagnetic"}, "notes_on_the_results": {"notes": ["Every transition is moved up by 1.79 eV, which makes the least direct gap 5.08 eV, as in HSE06. That is also its band gap.", "The transition across r²SCAN+U's least direct gap is forbidden or nearly so: its Kane energy 2|p|²/m is under 0.01 eV. No transition at that point up to 3.0 eV higher has a mean Kane energy of 1 eV.", "Direct absorption that is under 1 per μm, but can still matter in a thick piece, begins at the least direct gap of 5.08 eV.", "Some polarisation reaches 1 per μm at 5.55 eV, but from 6.38 to 6.75 eV none does, and only at 6.85 eV do they all. By axis, it is first reached at 6.00 eV across c and 5.55 eV along c. In between, the strongest absorption falls back to 0.05 per μm, at 6.46 eV.", "Up to 12 eV, the mean ε₂, smoothed, has 5 peaks, of which the lowest in energy and the most prominent are 0.49 at 6.9 eV, 2.1 at 9.3 eV, 1.9 at 10.2 eV and 1.6 at 11.0 eV.", "A weaker band lies below the main absorption, and the onset at 1 per μm may be either's.", "The remaining notes are on the crystal's structure and ground state.", "In its magnetic order, a distortion shifts atoms by up to 0.01 Å, which is averaged out in the structure that is given."]}, "run_times": {"this_property": ["HSE06 single point with band energies (36 atoms, 8 k-points, bands at 3 k-points, spin-polarised): 2.1 min on 16 vCPUs (AMD EPYC).", "r²SCAN+U single point with independent-particle optics, 2 runs (36 atoms, 80 k-points, spin-polarised): 93 s (1 k-point for the optics, 91 empty bands) and 67 min (154 empty bands) on 16 vCPUs (AMD EPYC).", "Together these used 19 vCPU-hours."]}}